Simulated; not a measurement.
{"formula": "SrAuGe", "space_group": "P6_3/mmc", "property": "electric field gradients and quadrupole couplings", "method": {"name": "r²SCAN", "program": "dft", "known_error": "In our tests on 74 crystals, none a known magnet or with a U, 83 quadrupole couplings lay typically 10% from the measured ones, but small ones can be far off, and in four salts with nearly degenerate d orbitals Fe's Mössbauer splittings were mostly 1.6 to 3 times too large."}, "notes": ["The gradients are for atoms at rest. Vzz is the tensor's principal value of largest size. A coupling is the size of eQVzz/h, for the isotope's tabulated quadrupole moment Q (Stone, IAEA, INDC(NDS)-0833, 2021). The gradients are calculated with harder PAW data than usual, which can change the gradients at elements other than Au by about a tenth.", "Spin–orbit coupling is left out, which can move the gradients at and beside Au. In our tests it moved some heavy elements' by next to nothing, and Bi's in Bi₂Se₃ by over half.", "The gradients are those of the magnetic state, whose order, uneven filling of the orbitals or slight distortion can give a site a gradient or an asymmetry that the structure's symmetry forbids. Where it makes a site's atoms differ, the largest is given. An NQR line leaves out the hyperfine field of that order, which would split it."], "caution": "Some of these results are doubtful; see the notes after them.", "values": {"sites": {"Sr": {"Vzz_1e21_V_per_m2": -2.14, "asymmetry": 0.0, "isotope": "87Sr", "quadrupole_coupling_size_MHz": 15.8, "highest_NQR_line_MHz": 2.63}, "Ge": {"Vzz_1e21_V_per_m2": -1.73, "asymmetry": 0.0, "isotope": "73Ge", "quadrupole_coupling_size_MHz": 8.18, "highest_NQR_line_MHz": 1.36}}}, "structure": {"cell": {"a": 4.403, "c": 9.099}, "sites": [["Sr", "2a", 0, 0, 0], ["Au", "2c", "1/3", "2/3", 0.25], ["Ge", "2d", "1/3", "2/3", 0.75]], "relaxed_in": "r²SCAN", "starting_structure": "a calculated one from the Alexandria database"}, "ground_state": {"method": "r²SCAN", "program": "dft", "energy_above_hull_meV_per_atom": 12, "magnetic_order": "ferromagnetic"}, "notes_on_the_results": {"notes": ["By Löwdin's projections, Au's d orbitals hold 9.59 electrons, and dxy + dx²−y² − (dxz + dyz)/2 − dz² is −0.09, with z along the axis of Vzz. These counts move charge from anions to cations, so they compare only between sites with like neighbours, and to about 0.03 electron. A positive imbalance makes Vzz more positive, but uneven p orbitals, which aren't counted, often outweigh it.", "At Sr and Ge, a coarser mesh of k-points may change the gradient by up to a quarter, or by 0.04 × 10²¹ V/m² where it is small.", "The remaining notes are on the crystal's structure and ground state.", "The crystal lies 12 meV per atom above another structure of this formula, one from our own calculations in space group Imm2.", "DFT often gives a metal weak moments that the real one lacks, so this one's may not be real."]}, "run_times": {"this_property": ["r²SCAN single point with electric field gradients, 2 runs (6 atoms, spin-polarised, 800 eV cutoff): 53 s (1,575 k-points) and 2.2 min (3,249 k-points) on 16 vCPUs (Intel Xeon).", "r²SCAN single point (6 atoms, 726 k-points, spin-polarised): 1.9 min on 4 vCPUs (Intel Xeon).", "Together these used 57 vCPU-minutes."]}}